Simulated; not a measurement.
{"material": "amorphous C₉₁H₉ at 2.771 g/cm³", "family": "covalent amorphous films", "design": {"base": "C", "second": "H", "second_percent": 9, "third": null, "third_percent": 0, "fourth": null, "fourth_percent": 0, "packing": 84}, "nominal_atomic_percent": {"C": 91.0, "H": 9.0}, "method": "One cell of this glass, which learned potentials quenched from the melt and DFT then relaxed. One cell's values scatter about the glass's. Springs hindered gas molecules from forming while it was hot, and where there is Si they also hinder any O from bonding to C or H. The density is an input. So fast a quench leaves far more dangling bonds than a real film has, and the composition may really crystallise or unmix. VASP then calculated the cells in r²SCAN+rVV10 at one k-point, without spin. A cell counts as relaxed if no force is over 0.15 eV/Å. A learned potential proposes how the ions follow a strain or a field, and directions in which it slides are pinned. That can leave one cell's modulus a fifth too high. The moduli are Voigt's averages, an upper bound. Neighbours are counted within 0.4 Å of the sum of their covalent radii but not across four-membered rings, and their means are over the atoms other than hydrogen. The mean bond length averages each kind of bond's median, and leaves out bonds to hydrogen. The formation energy is from the elements' crystals and molecules, whose runs had their own cutoff and k-meshes, with no correction. The electrons' responses are plain r²SCAN's. The spectrum is of independent electrons on a finer mesh, with the empty bands raised by HSE06's shift. The index is at 633 nm, from ε∞ in a finite field, with that spectrum's dispersion. A defect's absorption can pull a cell's index below √ε∞.", "check_against_measurements": {"summary": "Against measurements on deposited films, at their measured densities, this method's mean error, and its root-mean-square error in a change, were: Young's modulus 15% high and 31% (9 cases, and 4 with no value); index 31% high and 76% (10 cases, and 7 with no value); dielectric constant κ 4% low and 23% (13 cases, and 1 with no value). Over amorphous materials of all sorts, they were 1% high and 2% for 50 bond lengths, and 1% high and 13% for 53 coordination numbers. The index did no better than predicting no change. No formation energy or thermal conductivity was compared.", "properties": {"Young's modulus": {"bar": "missed, with an error in a change of 31%, against a bar of 22% and 143% for predicting no change", "least_change_taken_as_resolved": "37%"}, "dielectric constant κ": {"bar": "missed, with an error in a change of 23%, against a bar of 15% and 40% for predicting no change", "least_change_taken_as_resolved": "27%"}, "mean bond length": {"bar": "missed, with an error in a change of 2.7% among films, against a bar of 2% and 22% for predicting no change", "least_change_taken_as_resolved": "4%"}, "mean coordination number": {"bar": "missed, with an error in a change of 13% (15% among films), against a bar of 10% and 69% for predicting no change", "least_change_taken_as_resolved": "17%"}}, "failed": {"refractive index": "an error in a change of 76%, against a bar of 3.5% and 18% for predicting no change"}}, "atoms_in_the_cell": {"C": 100, "H": 10}, "density_g_per_cm3": 2.771, "youngs_modulus_gpa": 516.354, "mean_coordination": 3.52, "mean_bond_length_angstrom": 1.502, "formation_energy_ev_per_atom": 0.552, "pressure_gpa": 7.527, "bulk_modulus_gpa": 296.133, "shear_modulus_gpa": 213.477, "failures": [], "structure_from_the_learned_potential": {"cubic_cell_side_angstrom": 8.987, "positions_angstrom": {"C": [[6.316, 1.693, 3.71], [1.069, 0.572, 6.556], [6.032, 7.115, 1.584], [0.868, 3.036, 0.931], [2.036, 3.225, 3.249], [8.714, 2.679, 6.323], [6.227, 7.588, 0.217], [4.832, 0.784, 2.051], [2.163, 2.76, 6.211], [5.169, 6.863, 6.88], [4.774, 8.169, 6.72], [3.522, 7.002, 1.458], [3.471, 8.426, 3.31], [4.412, 3.339, 1.825], [1.477, 0.936, 7.918], [3.642, 0.847, 2.971], [0.813, 3.462, 5.597], [5.441, 4.692, 3.66], [7.65, 6.777, 7.147], [7.531, 7.433, 3.751], [7.932, 5.02, 3.364], [6.642, 4.182, 1.561], [0.676, 0.049, 2.857], [1.06, 7.757, 4.998], [2.201, 5.79, 5.95], [5.374, 3.454, 8.633], [8.89, 3.56, 7.596], [2.74, 7.708, 2.306], [5.104, 3.164, 5.566], [2.718, 6.765, 0.274], [7.903, 5.413, 6.37], [0.557, 6.616, 2.253], [6.152, 0.923, 2.598], [5.653, 4.622, 5.27], [1.955, 4.767, 8.232], [6.277, 6.666, 7.908], [0.668, 8.056, 6.348], [2.614, 0.079, 8.339], [8.777, 3.882, 2.951], [0.014, 1.739, 0.919], [7.617, 2.001, 4.328], [8.354, 0.687, 4.854], [3.99, 7.893, 4.474], [7.739, 0.391, 7.071], [1.168, 3.423, 8.422], [2.077, 1.313, 5.68], [8.399, 6.429, 3.103], [1.305, 5.676, 7.111], [4.056, 3.404, 8.176], [5.429, 0.223, 7.496], [7.296, 0.211, 1.924], [2.051, 3.017, 1.864], [3.419, 3.52, 5.561], [4.723, 5.785, 5.791], [8.244, 8.834, 8.458], [1.849, 6.585, 4.858], [7.115, 8.848, 0.424], [3.405, 4.954, 6.15], [7.441, 3.004, 5.63], [7.958, 8.014, 6.297], [4.543, 3.521, 3.287], [2.263, 7.666, 8.356], [7.781, 4.196, 0.733], [3.241, 2.932, 1.18], [4.466, 6.576, 4.531], [5.472, 3.671, 1.02], [8.657, 7.279, 8.245], [3.409, 4.626, 7.707], [8.734, 1.122, 2.273], [3.239, 2.34, 8.731], [1.894, 5.585, 0.46], [4.833, 6.631, 2.048], [3.257, 3.182, 4.04], [0.108, 4.2, 1.493], [0.945, 5.483, 1.429], [7.058, 4.554, 5.72], [6.378, 1.064, 6.895], [4.059, 8.677, 5.608], [3.554, 0.87, 8.907], [0.22, 4.756, 6.608], [1.018, 7.169, 7.549], [3.843, 1.682, 4.198], [3.453, 0.935, 5.415], [5.158, 2.384, 4.226], [2.002, 2.373, 7.834], [0.439, 0.632, 0.001], [6.645, 4.626, 2.849], [1.292, 7.85, 2.231], [4.83, 6.014, 3.383], [0.532, 8.862, 4.179], [6.468, 3.295, 7.839], [4.685, 0.512, 0.738], [7.695, 3.711, 8.415], [8.745, 1.167, 6.263], [0.788, 3.303, 3.955], [7.45, 8.342, 4.939], [7.009, 7.781, 2.513], [5.726, 8.964, 8.904], [6.273, 2.54, 6.505], [8.581, 2.429, 3.295]], "H": [[0.939, 8.906, 0.661], [2.765, 1.147, 2.413], [8.568, 6.753, 0.196], [2.263, 6.302, 3.908], [8.013, 2.044, 0.588], [3.978, 5.459, 8.126], [7.88, 5.062, 4.43], [1.66, 1.389, 4.677], [6.412, 8.663, 5.023], [6.268, 5.651, 8.293]]}}, "structure_relaxed_by_dft": {"cubic_cell_side_angstrom": 8.987, "positions_angstrom": {"C": [[6.308, 1.711, 3.684], [1.037, 0.522, 6.508], [6.047, 7.095, 1.597], [0.951, 3.022, 0.895], [2.083, 3.251, 3.189], [8.696, 2.658, 6.31], [6.205, 7.568, 0.218], [4.817, 0.861, 1.98], [2.109, 2.744, 6.135], [5.115, 6.885, 6.881], [4.683, 8.197, 6.73], [3.524, 6.976, 1.475], [3.483, 8.474, 3.269], [4.498, 3.553, 1.9], [1.437, 0.889, 7.86], [3.622, 0.903, 2.903], [0.8, 3.433, 5.548], [5.497, 4.728, 3.716], [7.614, 6.767, 7.169], [7.516, 7.42, 3.721], [8.035, 4.99, 3.438], [6.739, 4.299, 1.597], [0.656, 0.045, 2.838], [0.986, 7.671, 4.969], [2.206, 5.773, 5.976], [5.354, 3.466, 8.758], [8.882, 3.529, 7.585], [2.742, 7.718, 2.318], [5.078, 3.158, 5.575], [2.672, 6.746, 0.308], [7.878, 5.404, 6.411], [0.568, 6.604, 2.277], [6.135, 0.99, 2.543], [5.641, 4.643, 5.294], [1.928, 4.769, 8.238], [6.234, 6.667, 7.916], [0.609, 8.013, 6.331], [2.543, 0.006, 8.305], [8.81, 3.835, 2.925], [0.066, 1.736, 0.912], [7.605, 1.984, 4.313], [8.315, 0.665, 4.842], [4.096, 7.973, 4.384], [7.737, 0.387, 7.1], [1.204, 3.393, 8.389], [2.072, 1.296, 5.642], [8.48, 6.384, 3.205], [1.283, 5.66, 7.127], [3.894, 3.394, 8.615], [5.449, 0.2, 7.457], [7.253, 0.232, 1.913], [2.169, 3.103, 1.784], [3.41, 3.518, 5.576], [4.702, 5.809, 5.807], [8.232, 8.827, 8.457], [1.859, 6.539, 4.872], [7.085, 8.844, 0.408], [3.419, 4.922, 6.224], [7.412, 2.998, 5.633], [7.929, 8.009, 6.296], [4.602, 3.576, 3.35], [2.215, 7.63, 8.355], [7.841, 4.213, 0.728], [3.39, 3.4, 1.138], [4.466, 6.611, 4.521], [5.57, 3.833, 1.087], [8.628, 7.262, 8.254], [3.38, 4.632, 7.806], [8.734, 1.119, 2.258], [3.299, 2.126, 8.294], [1.877, 5.573, 0.476], [4.837, 6.575, 2.039], [3.275, 3.235, 4.035], [0.16, 4.178, 1.482], [0.964, 5.463, 1.472], [7.037, 4.547, 5.752], [6.363, 1.091, 6.92], [4.088, 8.749, 5.559], [3.504, 0.853, 8.838], [0.199, 4.743, 6.618], [0.979, 7.136, 7.546], [3.825, 1.718, 4.142], [3.467, 0.975, 5.384], [5.157, 2.41, 4.203], [1.996, 2.32, 7.682], [0.442, 0.615, 8.974], [6.727, 4.688, 2.91], [1.305, 7.845, 2.219], [4.847, 6.017, 3.382], [0.49, 8.844, 4.15], [6.394, 3.293, 7.879], [4.661, 0.553, 0.671], [7.678, 3.7, 8.429], [8.722, 1.151, 6.245], [0.814, 3.23, 3.9], [7.425, 8.345, 4.927], [6.965, 7.804, 2.506], [5.726, 8.948, 8.87], [6.219, 2.543, 6.503], [8.592, 2.393, 3.279]], "H": [[0.942, 8.883, 0.649], [2.74, 1.21, 2.328], [8.551, 6.753, 0.221], [2.324, 6.292, 3.933], [8.08, 2.089, 0.578], [3.931, 5.471, 8.238], [8.017, 4.961, 4.506], [1.683, 1.272, 4.616], [6.376, 8.64, 4.996], [6.183, 5.643, 8.278]]}}, "run_times": ["melt and quenches on learned NEPs in LAMMPS, and an anneal on PET-MAD-S 1.6, 6 runs (108 to 110 atoms): 7,916 to 8,216 s each on 4 vCPUs (AMD EPYC).", "r²SCAN+rVV10 relaxation in VASP, 6 runs (108 to 110 atoms): 335 to 689 s each on 16 vCPUs (AMD EPYC, Intel Xeon).", "r²SCAN response to a field in VASP, with no result, 3 runs: 43 to 1,177 s each on 16 vCPUs (AMD EPYC, Intel Xeon).", "r²SCAN+rVV10 elastic constants in VASP, 6 runs (108 to 110 atoms): 578 to 2,547 s each on 16 vCPUs (AMD EPYC).", "HSE06 levels in VASP, 4 runs (108 to 110 atoms): 58 to 99 s each on 16 vCPUs (AMD EPYC).", "r²SCAN optical spectrum in VASP, 4 runs (108 to 110 atoms): 314 to 495 s each on 16 vCPUs (AMD EPYC).", "r²SCAN response to a field in VASP (110 atoms): 1,221 s on 16 vCPUs (AMD EPYC).", "r²SCAN+rVV10 force constants in VASP (110 atoms): 467 s on 16 vCPUs (Intel Xeon)."]}